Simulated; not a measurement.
{"formula": "Cr3Si", "space_group": "Pm-3n", "property": "relaxed structure and ground state", "method": {"name": "BEEF-vdW", "program": "VASP 6.6.1", "in_general": "The crystal is relaxed with density functional theory in VASP, a plane-wave PAW code, using BEEF-vdW, a nonlocal van der Waals functional that was trained on molecules, solids and surfaces, with spin. DFT starts from a learned potential's guess (PET-MAD or PET-OMat) where that lies near the starting structure, and from the starting structure too where the guess goes far. A few collinear magnetic orders are tried wherever a moment survives, and the relaxation keeps the starting symmetry unless such an order lowers it. All this is at 0 K, for perfectly ordered crystals, without zero-point energy, spin–orbit coupling or a Hubbard U. VASP gives the energies, forces and stresses, and our own optimiser moves the atoms and the cell, with the stress corrected for the finite cutoff."}, "values": {"volume_Å3_per_atom": 11.51, "density_g_per_cm3": 6.64, "formation_energy_eV_per_atom": -0.317, "band_gap_eV": 0.0, "magnetic_order": "none"}, "structure": {"cell": {"a": 4.516}, "sites": [["Cr", "6c", 0.25, 0, 0.5], ["Si", "2a", 0, 0, 0]], "relaxed_in": "BEEF-vdW", "starting_structure": "a measured one from the Crystallography Open Database", "before_relaxation": {"space_group": "Pm-3n", "cell": {"a": 4.555}, "sites": [["Cr", "6c", 0.25, 0, 0.5], ["Si", "2a", 0, 0, 0]]}}, "measured": ["Measured at an unlisted temperature: a = 4.555 Å (Arkiv foer Kemi, Mineralogi och Geologi, A 11, 1, 1933; COD 1010032). Cells that old were often given in kX units, and so may be 0.2% too short. The relaxed volume is 2.5% smaller."], "notes_on_the_results": {"notes": ["Relaxed Cr₃Si: space group Pm-3n, 8 atoms in the primitive cell, 11.51 Å³ per atom, 6.64 g/cm³", "Neighbours: Cr has 10 Cr (2 at 2.26 and 8 at 2.77 Å) and 4 Si at 2.52 Å. Si has 12 Cr at 2.52 Å [icosahedron]. The shortest Si–Si distance is 3.91 Å.", "Formation energy: −0.317 eV per atom, from antiferromagnetic bcc Cr (space group Im-3m) and Si (space group Fd-3m).", "Magnetism: no moments. No lower state came from starting with parallel or opposed spins.", "Band gap (BEEF-vdW): none, so it is a metal. The density of states at the Fermi level, averaged over about 0.1 eV, is 0.71 per eV per atom."]}, "run_times": {"this_calculation": ["VASP, BEEF-vdW single point, 9 runs (8 atoms): from 35 s (256 k-points, light settings) to 2.5 min (256 k-points, spin-polarised, light settings) on 16 vCPUs, summing to 12 min.", "VASP, BEEF-vdW single point, 7 runs (16 atoms, 128 k-points, spin-polarised, light settings): 2.3 to 6.2 min each on 32 vCPUs (AMD EPYC), summing to 30 min.", "The learned potential PET-OMat, finite-difference Hessian to precondition DFT's relaxation, 3 runs: from 7 s (8 atoms) to 12 s (16 atoms) on 4 vCPUs (AMD EPYC), summing to 28 s.", "VASP, BEEF-vdW relaxation (8 atoms, 256 k-points, 3 steps): 1.7 min on 16 vCPUs (AMD EPYC).", "VASP, BEEF-vdW relaxation, 2 runs (16 atoms, 175 k-points, spin-polarised, 6 steps): 21 to 39 min each on 32 vCPUs (AMD EPYC).", "VASP, BEEF-vdW single point with band energies (8 atoms, 500 k-points, bands at 68 k-points): 88 s on 16 vCPUs (AMD EPYC).", "Together these used 52 vCPU-hours."]}}